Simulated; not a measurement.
{"formula": "CePt2", "space_group": "Fd-3m", "property": "relaxed structure and ground state", "method": {"name": "SCAN", "program": "VASP 6.6.1", "in_general": "The crystal is relaxed with density functional theory in VASP, a plane-wave PAW code, using SCAN, a meta-GGA functional, with spin. DFT starts from a learned potential's guess (PET-MAD or PET-OMat) where that lies near the starting structure, and from the starting structure too where the guess goes far. A few collinear magnetic orders are tried wherever a moment survives, and the relaxation keeps the starting symmetry unless such an order lowers it. All this is at 0 K, for perfectly ordered crystals, without zero-point energy, spin–orbit coupling, a Hubbard U or long-range dispersion forces. VASP gives the energies, forces and stresses, and our own optimiser moves the atoms and the cell, with the stress corrected for the finite cutoff."}, "notes": ["Ce's 4f electrons are in the valence. Functionals often place such levels poorly, and we haven't tested SCAN on them."], "caution": "Some of these results are doubtful; see the notes after them.", "structure": {"origin_choice": 2, "cell": {"a": 7.678}, "sites": [["Ce", "8a", 0.125, 0.125, 0.125], ["Pt", "16d", 0.5, 0.5, 0.5]], "relaxed_in": "SCAN", "starting_structure": "a calculated one from the Materials Project", "before_relaxation": {"space_group": "Fd-3m", "origin_choice": 2, "cell": {"a": 7.762}, "sites": [["Ce", "8a", 0.125, 0.125, 0.125], ["Pt", "16d", 0.5, 0.5, 0.5]]}}, "values": {"volume_Å3_per_atom": 18.86, "density_g_per_cm3": 15.56, "formation_energy_eV_per_atom": -1.235, "band_gap_eV": 0.0, "magnetic_order": "antiferromagnetic", "net_spin_moment_μB_per_formula_unit": 0.0, "largest_atomic_spin_moment_μB": 0.89}, "notes_on_the_results": {"notes": ["Relaxed CePt₂: space group Fd-3m, 6 atoms in the primitive cell, 18.86 Å³ per atom, 15.56 g/cm³", "Neighbours: Ce has 12 Pt at 3.18 Å and 4 Ce at 3.32 Å. Pt has 6 Pt at 2.71 Å and 6 Ce at 3.18 Å [icosahedron].", "Formation energy: −1.235 eV per atom, from fcc Ce (space group Fm-3m) and fcc Pt (space group Fm-3m, ferromagnetic in SCAN, unlike the real metal).", "Magnetism: undecided, since the states that were compared may fill their orbitals differently. The results here are for the one that ends lowest, which is antiferromagnetic, with no net moment. Spins are opposed in 1/4 of the Ce–Ce pairs at 3.32 Å. The spins form (111) layers 1.1 to 3.3 Å apart, two up and two down. The moments within atomic spheres, whose radii are about 0.4 of each atom's shortest bond and so grow with it, are Ce ±0.89 μB.", "This is the lowest state found from seven collinear starts. On the structure relaxed from parallel spins, rougher runs with fewer k-points give the states these energies in meV per Ce, by the share of Ce–Ce pairs that are opposed: parallel, 0; this order (1/4 at 3.32 Å and 3/4 at 6.36 Å), +14.8; 3/4 at 3.32 Å and 1/4 at 6.36 Å, +36; all at 3.32 Å and all at 6.36 Å, +48. With each relaxed and with the full k-points, this state lies 88 meV per Ce below parallel spins. The list leaves out further states, from +70 up.", "In our runs on such 4f spins, the parallel order and the best opposed one mostly lie within a few meV, so a difference this large probably comes from another filling of the 4f orbitals. It isn't counted as a coupling of the spins, and the order is in doubt.", "This order shifts atoms by up to 0.01 Å, which is averaged out in the structure above.", "Band gap (SCAN): none, so it is a metal. The density of states at the Fermi level, averaged over about 0.1 eV, is 0.73 per eV per atom."], "on_the_method": {"caveats": ["In our runs on such 4f spins, the parallel order and the best opposed one mostly lie within a few meV, so a difference this large probably comes from another filling of the 4f orbitals. It isn't counted as a coupling of the spins, and the order is in doubt."]}}, "run_times": {"this_calculation": ["VASP, SCAN single point, 11 runs: from 3.3 min (6 atoms, 6×6×6 k-mesh, light settings) to 3.3 h (12 atoms, 108 k-points, spin-polarised, light settings) on 4 vCPUs (AMD EPYC), summing to 9.1 h.", "VASP, SCAN single point, 3 runs (spin-polarised): from 78 min (12 atoms, 108 k-points, light settings) to 4.3 h (24 atoms, 64 k-points, light settings) on 16 vCPUs, summing to 7.1 h.", "The learned potential PET-OMat, finite-difference Hessian to precondition DFT's relaxation, 3 runs: from 9 s (12 atoms) to 11 s (6 atoms) on 4 vCPUs, summing to 30 s.", "VASP, SCAN relaxation, 2 runs (spin-polarised): 35 min (6 atoms, 6×6×6 k-mesh, 3 steps) and 1.7 h (12 atoms, 108 k-points, 4 steps) on 16 vCPUs (AMD EPYC).", "VASP, SCAN relaxation (6 atoms, 432 k-points, 3 steps): 8.4 min on 4 vCPUs (AMD EPYC).", "VASP, SCAN single point with band energies, 2 runs (12 atoms, 256 k-points, bands at 68 k-points, spin-polarised): 65 min to 1.8 h each on 16 vCPUs.", "Together these used 233 vCPU-hours."]}}